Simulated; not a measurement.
{"formula": "PdAuSn4", "space_group": "P4/mmm", "property": "relaxed structure and formation energy", "method": {"name": "r²SCAN", "program": "dft", "known_error": "On alloys and other crystals with few anions or none in our tests, it missed measured formation enthalpies by 0.05 eV per atom and volumes by 1.5% on average. Its competing phases and elements may have used any of our builds. Put on one zero, their energies agreed within 0.13 meV per atom in nine of ten, but about one magnetic run in fifty ended in another state."}, "notes": ["A learned potential took the relaxation's first steps, and DFT finished it. No distortion of lower symmetry was looked for, except any that an order of spins or orbitals brings, so the crystal may be unstable against one.", "The values with spin–orbit coupling rest on a further run, with no atom moved. All the others leave it out.", "The hull is built from a list of measured and predicted phases of these elements, in the same method. Most of those were relaxed by a learned potential and then loosely by DFT, which in a few left the potential's cell as it was.", "In our tests the cohesive energies of 22 transition metals missed by 0.4 eV per atom on average, and a compound carries its elements' errors in proportion.", "The states at the Fermi level are averaged over about 0.1 eV.", "The formation energy is relative to fcc Pd (ferromagnetic in r²SCAN, unlike the real metal; the moments lower that metal by about 10 meV per Pd atom), fcc Au and grey Sn.", "Our list of phases has no other structure of this formula, so none was compared.", "r²SCAN puts grey tin, the reference for Sn, about 0.1 eV per atom too far below white tin, the metal (against the real difference in Mehl et al., arXiv:2010.07168). So a metal's formation energy can be about 0.1 eV too high for each Sn atom, as our fit to measured intermetallics also finds, with a wide scatter. That changes its energy above the hull only where elemental Sn is a competing phase."], "structure": {"cell": {"a": 4.664, "c": 6.642}, "sites": [["Pd", "1a", 0, 0, 0], ["Au", "1d", 0.5, 0.5, 0.5], ["Sn", "4i", 0, 0.5, 0.2417]], "relaxed_in": "r²SCAN", "before_relaxation": {"source": "a calculated one from the Alexandria database", "space_group": "P4/mmm", "cell": {"a": 4.681, "c": 6.759}, "sites": [["Pd", "1a", 0, 0, 0], ["Au", "1d", 0.5, 0.5, 0.5], ["Sn", "4i", 0, 0.5, 0.2409]]}}, "values": {"formation_energy_eV_per_atom": -0.185, "energy_above_hull_meV_per_atom": 34, "cohesive_energy_eV_per_atom": 3.61, "band_gap_eV": 0.0, "states_at_fermi_level_per_eV_per_atom": 0.39, "unenhanced_sommerfeld_coefficient_mJ_per_K2_per_mol_of_atoms": 0.92, "density_g_per_cm3": 8.94, "volume_Å3_per_atom": 24.08, "magnetic_order": "none", "formation_energy_with_spin_orbit_eV_per_atom": -0.186, "band_gap_with_spin_orbit_eV": 0.0, "states_at_fermi_level_with_spin_orbit_per_eV_per_atom": 0.39, "dimensions_of_bonding": 3, "is_polar": false, "nearest_neighbours_Å": {"Pd–Sn": 2.83, "Au–Sn": 2.9}, "neighbours": {"Pd": "8 Sn at 2.83 Å [cube]", "Au": "8 Sn at 2.90 Å [cube]", "Sn": "2 Pd at 2.83 Å, 2 Au at 2.90 Å and 6 Sn (1 at 3.21, 4 at 3.30 and 1 at 3.43 Å)"}, "lowest_mixture_of_other_formulas": [{"formula": "PdAu2Sn4", "space_group": "C2/m", "share_of_atoms": 0.389, "formation_energy_eV_per_atom": -0.231, "structure_is_from": "Alexandria"}, {"formula": "Pd2AuSn4", "space_group": "R-3m", "share_of_atoms": 0.389, "formation_energy_eV_per_atom": -0.334, "structure_is_by_analogy": true}, {"formula": "Sn", "share_of_atoms": 0.222}], "energy_above_that_mixture_meV_per_atom": 34}, "notes_on_the_results": {"notes": ["The relaxed crystal is itself among the listed phases, one from Alexandria.", "No lower state came from starting with parallel spins."]}, "run_times": {"relaxation_and_ground_state": ["The learned potential PET-MAD, first guess at the structure, which DFT may not use (6 atoms): 12 s on 4 vCPUs (AMD EPYC).", "r²SCAN single point, 5 runs (6 atoms): from 6 s (216 k-points, light settings) to 11 s (640 k-points) on 4 vCPUs (AMD EPYC), summing to 42 s.", "r²SCAN relaxation (6 atoms, 256 k-points, 4 steps): 8 s on 4 vCPUs (AMD EPYC).", "r²SCAN single point with band energies (6 atoms, 294 k-points, bands at 157 k-points): 13 s on 4 vCPUs (AMD EPYC).", "r²SCAN single point with density of states (6 atoms, 245 k-points, 1,960-point k-mesh for the density of states): 12 s on 4 vCPUs (AMD EPYC).", "r²SCAN+SOC single point with density of states (6 atoms, 245 k-points, 1,960-point k-mesh for the density of states): 20 s on 16 vCPUs (AMD EPYC).", "Together these used 11 vCPU-minutes."]}}